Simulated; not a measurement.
{"formula": "Mn3Au4", "space_group": "I4/mmm", "property": "magnetic ground state among collinear orders", "method": {"name": "r²SCAN", "program": "dft", "known_error": "On metals of V to Ni other than oxides and halides in our tests, it told rightly whether a magnet has a net moment or is an antiferromagnet in 82 of 96, made strong magnets' net moments 14% too large on average, and gave moments to 13 of 22 that have no magnetic order. Its competing phases and elements may have used any of our builds. Put on one zero, their energies agreed within 0.13 meV per atom in nine of ten, but about one magnetic run in fifty ended in another state."}, "notes": ["The moments are spins alone, and a site's is that within a sphere whose radius is about 0.4 of its atom's shortest bond.", "A label such as Mn1 counts that element's sites, in the structure's order.", "The values with spin–orbit coupling rest on a further run, with no atom moved and the spins started along c. All the others leave it out.", "Plain r²SCAN's moments in the antiferromagnetic metals that we tested were about right where the measured ones are large, but 1 to 2 μB too high where those are about 2 μB or less. Plain r²SCAN also gives moments, small or large, to many metals that have no magnetic order.", "r²SCAN's large moments on Mn made several metals' volumes over 5% too large in our tests."], "caution": "Some of these results are doubtful; see the notes after them.", "structure": {"cell": {"a": 3.399, "c": 20.088}, "sites": [["Mn", "2a", 0, 0, 0], ["Mn", "4e", 0, 0, 0.2876], ["Au", "4e", 0, 0, 0.1499], ["Au", "4e", 0, 0, 0.4302]], "relaxed_in": "r²SCAN", "starting_structure": "a calculated one from the Alexandria database"}, "values": {"magnetic_order": "antiferromagnetic", "kind_of_order_is_decided_in_this_method": true, "net_moment_μB_per_formula_unit": 0.0, "site_moments_μB": {"Mn1": [4.17, -4.17], "Mn2": [4.08, -4.08], "Au1": [0.05, -0.05], "Au2": [0.04, -0.04]}, "with_spin_orbit": {"sizes_of_spin_moments_μB": {"Mn": 4.1}}, "without_it_on_the_same_k_points": {"sizes_of_spin_moments_μB": {"Mn": 4.11}}, "list_of_orders": [{"order": "the ground state's order (spins opposed in all of the Mn2–Mn2 pairs at 2.98 Å, none of the Mn1–Mn1 pairs at 3.44 Å and none of the Mn1–Mn2 pairs at 4.81 Å)", "energy_meV_per_magnetic_atom": -86}, {"order": "spins opposed in all of the Mn2–Mn2 pairs at 2.98 Å, none of the Mn1–Mn1 pairs at 3.44 Å and half of the Mn1–Mn2 pairs at 4.81 Å", "energy_meV_per_magnetic_atom": -81}, {"order": "spins opposed in all of the Mn2–Mn2 pairs at 2.98 Å, none of the Mn1–Mn1 pairs at 3.44 Å and all of the Mn1–Mn2 pairs at 4.81 Å", "energy_meV_per_magnetic_atom": -34}, {"order": "parallel spins", "energy_meV_per_magnetic_atom": 0}]}, "ground_state": {"method": "r²SCAN", "program": "dft", "energy_above_hull_meV_per_atom": 36}, "notes_on_the_results": {"notes": ["By their coarse meshes of k-points, the list's energies can be several meV off.", "Spins are opposed in all of the Mn2–Mn2 pairs at 2.84 Å and in none of the Mn1–Mn1 pairs at 3.40 Å. The spins form (001) layers 1.5 to 4.3 Å apart, three up and three down.", "This is the lowest state found from nine collinear starts. The list's distances and energies, per Mn, are from rougher runs with fewer k-points, on the structure relaxed from parallel spins. With the two compared states relaxed and with the full k-points, this state lies 113 meV per Mn below parallel spins. The list leaves out further states, from +31 up."]}}